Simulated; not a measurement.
{"formula": "Ca2InAlSe5", "space_group": "Cmc2_1", "property": "relaxed structure and formation energy", "method": {"name": "r²SCAN+rVV10", "program": "dft"}, "notes": ["The hull is built from a list of measured and predicted phases of these elements, in the same method. Most of those were relaxed by a learned potential and then loosely by DFT, which in a few left the potential's cell as it was.", "A label such as Ca1 counts that element's sites, in the structure's order.", "The formation energy is relative to fcc Ca, fcc In, fcc Al and trigonal Se.", "Our list of phases has no other structure of this formula, so none was compared.", "The gap in r²SCAN+rVV10 is typically 20 to 30% too narrow, by our tests."], "values": {"formation_energy_eV_per_atom": -1.475, "energy_above_hull_meV_per_atom": 36, "cohesive_energy_eV_per_atom": 4.18, "band_gap_eV": 1.76, "gap_is_direct": false, "least_direct_gap_eV": 1.85, "density_g_per_cm3": 4.68, "volume_Å3_per_atom": 24.33, "magnetic_order": "none", "dimensions_of_bonding": 3, "is_polar": true, "nearest_neighbours_Å": {"Al–Se": 2.33, "In–Se": 2.64, "Ca–Se": 2.95}, "neighbours": {"Ca1": "8 Se (6 at 2.95 to 3.16 and 2 at 3.55 Å)", "Ca2": "8 Se at 3.01 to 3.73 Å [1 more Se at 4.14 Å]", "In": "6 Se at 2.64 to 3.02 Å [InSe₆ octahedron, uneven bonds, angles 82 to 95°]", "Al": "4 Se (1 at 2.33, 1 at 2.40 and 2 at 2.41 Å) [AlSe₄ tetrahedron, angles 102 to 117°]", "Se1": "2 Al at 2.41 Å (109° apart), 1 In at 3.02 Å and 2 Ca at 3.16 and 3.73 Å", "Se2": "2 In at 2.71 Å (93° apart) and 3 Ca (2 at 3.07 and 1 at 3.10 Å)", "Se3": "1 Al at 2.40 Å, 2 In at 2.80 Å and 3 Ca (1 at 3.39 and 2 at 3.55 Å)", "Se4": "1 In at 2.64 Å and 4 Ca (2 at 2.95 and 2 at 3.02 Å)", "Se5": "1 Al at 2.33 Å and 4 Ca (2 at 3.01 and 2 at 3.05 Å)"}, "shortest_distances_of_other_pairs_Å": {"In–Al": 3.6, "Ca–In": 3.9, "Ca–Al": 3.92, "Ca–Ca": 3.94, "In–In": 3.94, "Al–Al": 3.94}, "lowest_mixture_of_other_formulas": [{"formula": "CaAl2Se4", "space_group": "Fddd", "share_of_atoms": 0.389, "formation_energy_eV_per_atom": -1.4, "structure_is_from": "OQMD"}, {"formula": "CaSe", "space_group": "Fm-3m", "share_of_atoms": 0.333, "formation_energy_eV_per_atom": -2.337, "structure_is_from": "the Materials Project"}, {"formula": "In2Se3", "space_group": "I4_1/amd", "share_of_atoms": 0.278, "formation_energy_eV_per_atom": -0.674, "structure_is_by_analogy": true}], "energy_above_that_mixture_meV_per_atom": 36}, "structure": {"cell": {"a": 3.936, "b": 17.817, "c": 12.493}, "sites": [["Ca", "4a", 0, 0.1085, 0], ["Ca", "4a", 0, 0.1259, 0.3525], ["In", "4a", 0, 0.2141, 0.6382], ["Al", "4a", 0, 0.4402, 0.2378], ["Se", "4a", 0, 0.0447, 0.628], ["Se", "4a", 0, 0.2821, 0.9887], ["Se", "4a", 0, 0.3114, 0.2929], ["Se", "4a", 0, 0.3608, 0.6705], ["Se", "4a", 0, 0.5026, 0.4018]], "relaxed_in": "r²SCAN+rVV10", "before_relaxation": {"source": "a calculated one from the Alexandria database", "space_group": "Cmc2_1", "cell": {"a": 3.974, "b": 18.221, "c": 12.564}, "sites": [["Ca", "4a", 0, 0.1063, 0], ["Ca", "4a", 0, 0.1225, 0.3522], ["In", "4a", 0, 0.2179, 0.6325], ["Al", "4a", 0, 0.4385, 0.2291], ["Se", "4a", 0, 0.0451, 0.6188], ["Se", "4a", 0, 0.2791, 0.9807], ["Se", "4a", 0, 0.3114, 0.2842], ["Se", "4a", 0, 0.3625, 0.669], ["Se", "4a", 0, 0.4999, 0.3946]]}}, "notes_on_the_results": {"notes": ["DFT reaches this structure both by itself and after a learned potential has taken the relaxation's first steps. No distortion of lower symmetry was looked for, except any that an order of spins or orbitals brings, so the crystal may be unstable against one.", "Through its 8 Se, Ca1 shares faces with 3 Ca, edges with 3 Ca, 3 In and 2 Al, and corners with 4 Ca, 3 In and 2 Al. Through its 8 Se, Ca2 shares faces with 3 Ca and 1 In, edges with 3 Ca and 2 In, and corners with 4 Ca, 2 In and 5 Al. Through its 6 Se, In shares a face with 1 Ca, edges with 5 Ca, 2 In and 2 Al, and corners with 5 Ca. Through its 4 Se, Al shares edges with 2 Ca and 2 In, and corners with 7 Ca and 2 Al (Al–Se–Al 109°).", "No moments survive from a start with parallel spins.", "The band gap is indirect, from a point near k = (0.2, 1, 0) to a point near k = (0.39, 0, 0). The least direct gap lies at Γ. Here k is in the reciprocal axes of the conventional cell."], "on_the_method": {"known_error": "On compounds with a large volume per atom in our tests, it missed measured formation enthalpies by 0.06 eV per atom and volumes by 1.7% on average. Its competing phases and elements may have used any of our builds. Put on one zero, their energies agreed within 0.13 meV per atom in nine of ten, but about one magnetic run in fifty ended in another state."}}, "run_times": {"relaxation_and_ground_state": ["The learned potential PET-MAD, first guess at the structure, which DFT may not use (18 atoms): 11 s on 4 vCPUs (AMD EPYC).", "r²SCAN+rVV10 single point, 2 runs (18 atoms, spin-polarised): 47 s (20 k-points) and 49 s (24 k-points) on 4 vCPUs (AMD EPYC).", "r²SCAN+rVV10 single point (18 atoms, 120 k-points): 13 s on 16 vCPUs (AMD EPYC).", "r²SCAN+rVV10 relaxation, 2 runs (18 atoms): 14 s (20 k-points, 6 steps) and 22 s (24 k-points, 9 steps) on 16 vCPUs (AMD EPYC).", "r²SCAN+rVV10 single point with band energies, 2 runs (18 atoms, 24 k-points): 11 s (bands at 23 k-points) and 12 s (bands at 50 k-points) on 16 vCPUs (AMD EPYC).", "Together these used 26 vCPU-minutes."]}}